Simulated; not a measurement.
{"formula": "La3YSc4O12", "space_group": "Pm", "property": "lattice thermal conductivity", "of": {"temperature_K": 600}, "method": {"name": "the phonons' Boltzmann equation with three-phonon, four-phonon and isotope scattering, and wave-like tunnelling between branches, on forces from r²SCAN", "program": "The DFT code, phono3py 4.13 and FourPhonon 1.3, with our own scripts for the force constants", "known_error": "In our test of r²SCAN near 300 K on 7 crystals with such strongly damped phonons, it was typically a factor of 1.4 from the measured value, and mostly too low."}, "notes": ["La and Y are ordered here on sites with like surroundings, over which a real sample may mix them at random. The conductivity is the ordered model's. Scattering by disorder is left out, so the disordered alloy's may be several times lower, above all where it mixes unlike masses.", "The conductivity is a mean over directions, for the perfect lattice as it is at 0 K, whether or not that survives to this temperature.", "The force constants were fitted to the forces in 142 randomly displaced supercells, with Born charges found by perturbation theory with r²SCAN.", "The strongest bonds set the cubic forces' share, which says little of a loosely held atom.", "The carriers' medians are weighted by the heat that each mode carries, and that of the free path needn't be the product of the other two. These medians follow whichever modes still carry the heat, so more scattering can raise them.", "Branches are counted from the lowest at each wavevector.", "The phonons' mesh has 315 wavevectors, and a listed mode's share of the heat is that of all its equivalent wavevectors together. The modes nearest Γ also stand for the longer waves that the mesh misses, so their shares, and those of the lowest frequencies, depend on the mesh. The four-phonon rates are sampled at random, so the lifetime and share of a mode that is scattered mostly that way can be far off.", "Tunnelling between branches is in the conductivity, and is left out of the shares of the heat and of the medians.", "An element's sites are numbered in the order in which the structure lists them.", "Wavevectors q are in the reciprocal axes of the conventional cell.", "The remaining notes are on the crystal's structure and ground state.", "The gap in r²SCAN is typically 20 to 30% too narrow, by our tests."], "caution": "Some of these results are doubtful; see the notes after them.", "structure": {"cell": {"a": 5.615, "b": 8.053, "c": 5.783, "beta": 90.09}, "sites": [["La", "1a", 0, 0, 0], ["La", "1a", 0.4758, 0, 0.4926], ["La", "1b", 0.4996, 0.5, 0.5888], ["Y", "1b", 0.9705, 0.5, 0.101], ["Sc", "2c", 0.4875, 0.2546, 0.0416], ["Sc", "2c", 0.9912, 0.2534, 0.5444], ["O", "1a", 0.5857, 0, 0.07], ["O", "1a", 0.8922, 0, 0.5778], ["O", "1b", 0.0897, 0.5, 0.4876], ["O", "1b", 0.3607, 0.5, 0.008], ["O", "2c", 0.1942, 0.1965, 0.2468], ["O", "2c", 0.2945, 0.2012, 0.7395], ["O", "2c", 0.6984, 0.308, 0.3333], ["O", "2c", 0.7962, 0.3144, 0.8484]], "relaxed_in": "r²SCAN", "starting_structure": "a calculated one from the Materials Project"}, "values": {"conductivity_W_per_m_K": 2.2, "conductivity_by_axis_W_per_m_K": {"a": 2.2, "b": 2.2, "c": 2.0}, "isotopically_pure_conductivity_W_per_m_K": 2.2, "conductivity_in_100_nm_grains_W_per_m_K": 1.8, "conductivity_by_axis_within_one_100_nm_grain_W_per_m_K": {"a": 1.9, "b": 1.8, "c": 1.7}, "frequency_below_which_heat_is_carried_in_100_nm_grains_cm-1": {"50%": 63, "90%": 298}, "percent_of_heat_by_the_lowest_three_branches_in_100_nm_grains": 72, "lattice_thermal_diffusivity_mm2_per_s": 0.72, "isochoric_heat_capacity_MJ_per_m3_K": 2.99, "heat_carriers": {"median_free_path_nm": 25, "median_speed_km_per_s": 3.3, "median_lifetime_ps": 7.0, "percent_of_heat_capacity_that_carries_half_the_heat": 0.26}, "frequency_below_which_heat_is_carried_cm-1": {"50%": 55, "90%": 262}, "percent_of_heat_by_frequency_cm-1": {"0 to 50": 44, "50 to 100": 37, "100 to 150": 4, "150 to 200": 2, "200 to 250": 3, "250 to 300": 4, "300 to 350": 2, "350 to 400": 2, "over 400": 3}, "percent_of_heat_by_branch": {"1": 25, "2": 28, "3": 26, "4": 1, "5": 0, "6": 0, "7 to 60": 20}, "modes_that_carry_the_most_heat": [{"branch": 3, "at": "q = (1/9, 0, 0)", "equivalent_wavevectors": 2, "frequency_cm-1": 47, "speed_km_per_s": 6.9, "lifetime_ps": 14, "percent_of_heat": 6.8}, {"branch": 3, "at": "q = (0, 0, 1/7)", "equivalent_wavevectors": 2, "frequency_cm-1": 56, "speed_km_per_s": 6.0, "lifetime_ps": 10, "percent_of_heat": 5.3}, {"branch": 1, "at": "q = (0, 1/5, 0)", "equivalent_wavevectors": 2, "frequency_cm-1": 32, "speed_km_per_s": 3.8, "lifetime_ps": 26, "percent_of_heat": 5.2}, {"branch": 3, "at": "q = (0, 1/5, 0)", "equivalent_wavevectors": 2, "frequency_cm-1": 55, "speed_km_per_s": 6.0, "lifetime_ps": 7.5, "percent_of_heat": 3.9}, {"branch": 2, "at": "q = (1/9, 0, 0)", "equivalent_wavevectors": 2, "frequency_cm-1": 25, "speed_km_per_s": 3.8, "lifetime_ps": 26, "percent_of_heat": 3.7}, {"branch": 2, "at": "q = (0, 1/5, 0)", "equivalent_wavevectors": 2, "frequency_cm-1": 34, "speed_km_per_s": 4.0, "lifetime_ps": 14, "percent_of_heat": 3.2}, {"branch": 2, "at": "q = (0, 0, 1/7)", "equivalent_wavevectors": 2, "frequency_cm-1": 34, "speed_km_per_s": 4.0, "lifetime_ps": 14, "percent_of_heat": 3.1}, {"branch": 3, "at": "q = (0, 1/5, 1/7)", "equivalent_wavevectors": 4, "frequency_cm-1": 79, "speed_km_per_s": 5.4, "lifetime_ps": 3.7, "percent_of_heat": 2.5}], "heat_capacity_weighted_anharmonic_linewidth_percent_of_frequency": 6.5, "cubic_forces_at_classical_thermal_displacements_percent_of_harmonic": 19, "four_phonon_percent_of_heat_carrying_phonons_scattering": 17, "tunnelling_percent_of_conductivity": 33}, "ground_state": {"method": "r²SCAN", "program": "dft", "energy_above_hull_meV_per_atom": 13, "magnetic_order": "none"}, "notes_on_the_results": {"notes": ["The conductivity would be 16% higher without four-phonon scattering, and unchanged in the relaxation-time approximation.", "Our own correction for the longest sound waves, which phono3py's mesh samples poorly, gives 15% of the conductivity.", "The grains' walls are taken to scatter every phonon. The conductivity in grains includes 0.72 W/(m K) of tunnelling, which was calculated again with the walls' scattering added to the modes' widths. The values by axis within one grain include tunnelling.", "Tunnelling isn't calculated again for the mean values without four-phonon scattering and with one isotope of each element, but is held at 0.72 W/(m K).", "By the fitted force constants, the lowest optical mode at Γ is 94 cm⁻¹, moving the atoms mostly along b, with 62% of its kinetic energy on La (28% on La1 and 18% on La2), 22% on Y and 12% on O; and the lowest mode of the waves that double the cell, at q = (1/2, 0, 1/2), is 65 cm⁻¹, moving the atoms mostly along b, with 39% of its kinetic energy on La (31% on La1), 32% on Y and 19% on O. A mode can be low because its atoms are heavy, so these shares needn't show which atom is held most loosely.", "At 600 K its phonons are strongly damped. Heat then also shifts their frequencies, which is left out, and can change the value by a third or more.", "A separate calculation of its harmonic spectrum, by frozen waves, found no imaginary mode at its own wavevectors."]}, "run_times": {"this_property": ["Drawing of randomly displaced supercells: 3 s on 4 vCPUs (AMD EPYC).", "r²SCAN single point, 144 runs: from 6 s (60 atoms, 6 k-points) to 34 s (80 atoms, 2×2×2 k-mesh) on 16 vCPUs, summing to 40 min.", "r²SCAN single point, 2 runs (60 atoms, 4 k-points): 17 to 18 s each on 4 vCPUs (AMD EPYC).", "r²SCAN DFPT permittivity and Born charges with their ground state (20 atoms, 36 k-points, further k-points of its own for the field's response): 21 s on 16 vCPUs (AMD EPYC).", "phono3py and FourPhonon, phonon Boltzmann transport with three-phonon scattering and randomly sampled four-phonon processes, after a fit of force constants to given forces (20 atoms, 315 three-phonon q-points): 15 min on 16 vCPUs (AMD EPYC).", "Together these used 15 vCPU-hours."]}}